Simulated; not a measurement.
{"formula": "AlP", "space_group": "F-43m", "property": "relaxed structure and ground state", "method": {"name": "AM05", "program": "VASP 6.6.1", "in_general": "The crystal is relaxed with density functional theory in VASP, a plane-wave PAW code, using AM05, a GGA functional, with spin. DFT starts from a learned potential's guess (PET-MAD or PET-OMat) where that lies near the starting structure, and from the starting structure too where the guess goes far. A few collinear magnetic orders are tried wherever a moment survives, and the relaxation keeps the starting symmetry unless such an order lowers it. All this is at 0 K, for perfectly ordered crystals, without zero-point energy, spin–orbit coupling, a Hubbard U or long-range dispersion forces. VASP gives the energies, forces and stresses, and our own optimiser moves the atoms and the cell, with the stress corrected for the finite cutoff."}, "values": {"volume_Å3_per_atom": 20.55, "density_g_per_cm3": 2.34, "formation_energy_eV_per_atom": -0.533, "band_gap_eV": 1.52, "least_direct_gap_eV": 3.2, "magnetic_order": "none"}, "structure": {"cell": {"a": 5.479}, "sites": [["Al", "4a", 0, 0, 0], ["P", "4c", 0.25, 0.25, 0.25]], "relaxed_in": "AM05", "starting_structure": "a measured one from the Crystallography Open Database", "before_relaxation": {"space_group": "F-43m", "cell": {"a": 5.451}, "sites": [["Al", "4a", 0, 0, 0], ["P", "4c", 0.25, 0.25, 0.25]]}}, "measured": ["Measured at an unlisted temperature: a = 5.451 Å (Wyckoff, Crystal Structures, volume 1, 1963; COD 9008831). That cell is probably in the old kX units, and so may be 0.2% too short. The relaxed volume is 1.6% larger."], "notes_on_the_results": {"notes": ["Relaxed AlP: space group F-43m, 2 atoms in the primitive cell, 20.55 Å³ per atom, 2.34 g/cm³", "Neighbours: Al has 4 P at 2.37 Å [AlP₄ tetrahedron]. P has 4 Al at 2.37 Å. The shortest Al–Al distance is 3.87 Å.", "Formation energy: −0.533 eV per atom, from fcc Al (space group Fm-3m) and black P (space group Cmce; measured enthalpies start from red P or else from white P, which lies higher).", "Magnetism: no moments survive from a start with parallel spins.", "Band gap (AM05): 1.52 eV, indirect, from Γ to X. The least direct gap is 3.20 eV, at Γ."]}, "run_times": {"this_calculation": ["The learned potential PET-MAD, first guess at the structure, which DFT may not use (2 atoms): 13 s on 4 vCPUs (AMD EPYC).", "VASP, AM05 single point, 2 runs (2 atoms): 4 s (5×5×5 k-mesh, spin-polarised, light settings) and 5 s (8×8×8 k-mesh) on 16 vCPUs.", "The learned potential PET-OMat, finite-difference Hessian to precondition DFT's relaxation (2 atoms): 9 s on 4 vCPUs (AMD EPYC).", "VASP, AM05 relaxation (2 atoms, 5×5×5 k-mesh, 3 steps): 9 s on 16 vCPUs (Intel Xeon).", "VASP, AM05 single point with band energies (2 atoms, 6×6×6 k-mesh, bands at 110 k-points): 11 s on 16 vCPUs (AMD EPYC).", "Together these used 9.2 vCPU-minutes."]}}